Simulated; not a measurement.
{"formula": "CsBC3BrF9", "space_group": "P2_13", "property": "effective masses", "method": {"name": "r²SCAN without spin–orbit coupling or phonons, as the bare bands' conductivity masses, averaged over each edge's carriers at 300 K", "program": "The DFT code and BoltzTraP2 26.3.1"}, "notes": ["The distance to the next band is the least at one k-point, among the states within 0.1 eV of the edge.", "A density-of-states mass gives the effective density of states at 300 K, and can lie under the conductivity mass where a band isn't parabolic.", "Spin–orbit coupling splits a degenerate valence top, and in our tests on nine cubic crystals made the holes' density-of-states mass 1.8 times lighter.", "Values are capped at 50 mₑ. A heavier mass is only rough, and the interpolation's noise can make it far too light.", "The remaining notes are on the crystal's structure and ground state.", "The gap of a halide in r²SCAN is typically 25 to 35% too narrow, by our tests."], "caution": "Some of these results are doubtful; see the notes after them.", "structure": {"cell": {"a": 9.842}, "sites": [["Cs", "4a", 0.048, 0.048, 0.048], ["B", "4a", 0.5096, 0.5096, 0.5096], ["C", "12b", 0.0129, 0.9278, 0.6433], ["Br", "4a", 0.6297, 0.6297, 0.6297], ["F", "12b", 0.0094, 0.7361, 0.9507], ["F", "12b", 0.051, 0.3054, 0.8472], ["F", "12b", 0.0933, 0.193, 0.3599]], "relaxed_in": "r²SCAN", "starting_structure": "a measured one from the Crystallography Open Database"}, "values": {"electron_mass_mₑ": 17, "electron_density_of_states_mass_mₑ": 10, "effective_density_of_conduction_states_at_300_K_per_cm3": 7.9e+20, "conduction_bottom_at": "Γ", "distance_to_the_next_conduction_band_eV": 0.0, "hole_mass_mₑ": "over 50", "hole_density_of_states_mass_mₑ": 49, "effective_density_of_valence_states_at_300_K_per_cm3": 8.5e+21, "valence_top_at": "X", "distance_to_the_next_valence_band_eV": 0.0}, "ground_state": {"method": "r²SCAN", "program": "dft", "energy_above_hull_meV_per_atom": 368, "magnetic_order": "none"}, "notes_on_the_results": {"notes": ["The valence band comes within 0.02 eV of its top at Γ too.", "Holes, whose edge lies at X: 120 mₑ in all directions. Their band comes within 0.02 eV of that edge at Γ, where the gap counts as direct. Their density-of-states mass, with all bands and valleys, is 48.6 mₑ. Two bands meet at the edge, to within 5 meV.", "With spin–orbit coupling the valence top is at R, so the holes' masses may differ from these.", "A check of the slopes at some points suggests that the interpolation makes the electrons about 10% too heavy."], "on_the_method": {"known_error": "We have no test on bands as narrow as its electrons' and holes', whose masses depend strongly on the functional, and whose real carriers often hop as small polarons."}}, "run_times": {"this_property": ["r²SCAN single point with band energies, 4 runs (60 atoms, 3×3×3 k-mesh): from 17 s (bands at 8 k-points) to 6.9 min (bands at 320 k-points) on 16 vCPUs (AMD EPYC), summing to 15 min.", "BoltzTraP2, band interpolation and Boltzmann transport (60 atoms, 12 bands, 21 irreducible k-points): 3 s on 4 vCPUs (AMD EPYC).", "Together these used 4.0 vCPU-hours."]}}